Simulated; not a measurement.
{"formula": "Cs3Sc3PaSe8", "space_group": "R-3m", "property": "magnetic ground state among collinear orders", "method": {"name": "r²SCAN+rVV10", "program": "dft", "known_error": "On compounds of Ce, Yb and the actinides in our tests, it told rightly whether a magnet has a net moment or is an antiferromagnet in 29 of 41, and gave moments to 30 of 43 that have no magnetic order. Its competing phases and elements may have used any of our builds. Put on one zero, their energies agreed within 0.13 meV per atom in nine of ten, but about one magnetic run in fifty ended in another state."}, "notes": ["The moments are spins alone, and a site's is that within a sphere whose radius is about 0.4 of its atom's shortest bond.", "The values with spin–orbit coupling rest on a further run, with no atom moved and the spins started along c. All the others leave it out.", "Few compounds of Pa have been made, so a missing competing phase is likelier than usual.", "A partly filled 5f shell has several states in r²SCAN, and a calculation can end in one that is up to 0.1 eV per atom above the lowest, with another gap and another ranking of the magnetic orders.", "The moments on protactinium are the spins alone, without the orbital moment, which opposes the spin and is usually as large or larger. The real moments on protactinium, and their order, may be quite different, or they may vanish.", "r²SCAN puts the filled 5f levels of protactinium too high and the empty ones too low, so the real gap may be much wider than r²SCAN's.", "The ground state's band edges weren't searched for again with spin–orbit coupling, so its gap with that may be too wide. The ground state's two gaps alone don't show whether spin–orbit coupling has inverted the bands.", "With spin–orbit coupling a gap in r²SCAN+rVV10 is usually too narrow, unless the bands are inverted, so it needn't be nearer the real one than the gap without."], "caution": "Some of these results are doubtful; see the notes after them.", "values": {"magnetic_order": "antiferromagnetic", "kind_of_order_is_decided_in_this_method": false, "net_moment_μB_per_formula_unit": 0.0, "site_moments_μB": {"Pa": [0.95, -0.95]}, "with_spin_orbit": {"sizes_of_spin_moments_μB": {"Pa": 0.85}}, "without_it_on_the_same_k_points": {"sizes_of_spin_moments_μB": {"Pa": 0.95}}, "list_of_orders": [{"order": "the ground state's order (spins opposed in 2/3 of the Pa–Pa pairs at 8.03 Å and 1/3 at 9.57 Å)", "energy_meV_per_magnetic_atom": -0.8}, {"order": "spins opposed in 2/3 of the Pa–Pa pairs at 8.03 Å and 2/3 at 9.57 Å", "energy_meV_per_magnetic_atom": -0.8}, {"order": "spins opposed in none of the Pa–Pa pairs at 8.03 Å and all at 9.57 Å", "energy_meV_per_magnetic_atom": -0.1}, {"order": "parallel spins", "energy_meV_per_magnetic_atom": 0}]}, "structure": {"cell": {"a": 8.029, "c": 25.11}, "sites": [["Cs", "9d", 0.5, 0, 0.5], ["Sc", "9e", 0.5, 0, 0], ["Pa", "3a", 0, 0, 0], ["Se", "6c", 0, 0, 0.2748], ["Se", "18h", 0.1598, 0.8402, 0.6058]], "relaxed_in": "r²SCAN+rVV10", "starting_structure": "a calculated one from the Alexandria database"}, "ground_state": {"method": "r²SCAN+rVV10", "program": "dft", "energy_above_hull_meV_per_atom": 4}, "notes_on_the_results": {"notes": ["By their coarse meshes of k-points, the list's energies can be several meV off.", "The magnetic order is undecided, since the lowest states are too close to rank with confidence. One of them has a net moment of 1.0 μB per formula unit, and the values are for another. Spins are opposed in 2/3 of the Pa–Pa pairs at 8.03 Å and in 1/3 at 9.57 Å. The spins form alternating (101) layers, 6.7 Å apart. With its spins parallel, the net moment is 1.00 μB per formula unit, which counts the spin outside the spheres too. The spins lie 8.0 Å or more apart and hardly couple, so they would be paramagnetic at all but the lowest temperatures.", "This is the lowest state found from five collinear starts. The list's distances and energies, per Pa, are from rougher runs with fewer k-points, on the structure relaxed from parallel spins. With the full k-points, and relaxed only where that promised a gain, this state lies 0.8 meV per Pa below parallel spins. Relaxing this order promised next to no gain, so its structure is the one to which the parallel start relaxed. The list leaves out the state without moments, which lies at +422."]}}